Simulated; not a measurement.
{"formula": "Sc2SeS2", "space_group": "Immm", "property": "spin–orbit splittings at the band edges", "method": {"name": "r²SCAN with spin–orbit coupling", "program": "dft", "known_error": "In our tests on 11 semiconductors with no atom heavier than tellurium, r²SCAN's split-off energies were typically 5% under the measured ones (in Carrier and Wei, arXiv:cond-mat/0403409), while its gaps are usually too narrow, and its spin splittings have had only one test against measurement (Sakano et al., arXiv:1205.3005)."}, "notes": ["The bands, and so the gap, were made self-consistent with spin–orbit coupling, with no atom moved.", "The crystal has an inversion, which with time reversal keeps every level twofold, so no band's spins are split.", "Coordinates of k are in the reciprocal axes of the conventional cell.", "The remaining notes are on the crystal's structure and ground state.", "The gap in r²SCAN is typically 20 to 30% too narrow, by our tests."], "structure": {"cell": {"a": 3.763, "b": 5.112, "c": 11.86}, "sites": [["Sc", "4i", 0, 0, 0.1632], ["Se", "2b", 0, 0.5, 0.5], ["S", "4j", 0.5, 0, 0.3099]], "relaxed_in": "r²SCAN", "starting_structure": "a calculated one, made by putting other elements into a structure from the Materials Project or the Crystallography Open Database and relaxing it with the learned potential PET-OMat"}, "values": {"r²SCAN_gap_without_the_coupling_eV": 1.57, "r²SCAN_gap_with_the_coupling_eV": 1.53, "valence_top_at": "Γ", "conduction_bottom_at": "zone-boundary point k = (0, 0, 1)", "valence_split_off_energy_eV": 0.22, "valence_spin_splitting_meV": 0, "valence_spin_splitting_coefficient_α_eV_Å": 0, "conduction_spin_splitting_meV": 0, "conduction_spin_splitting_coefficient_α_eV_Å": 0}, "ground_state": {"method": "r²SCAN", "program": "dft", "energy_above_hull_meV_per_atom": 13, "magnetic_order": "none"}, "notes_on_the_results": {"notes": ["Without the coupling, the valence edge at Γ has three levels within 195 meV. With it, the second pair of levels there lies 131 meV lower than the first, and the third 319 meV lower. That fits one threefold level which the crystal field has split, with a split-off energy of 216 meV, though the levels' orbitals weren't examined.", "Without the coupling, the conduction edge isn't a threefold level that lies clear of the other bands, so it gets no split-off energy."]}, "run_times": {"this_property": ["r²SCAN+SOC single point with band energies (5 atoms, 72 k-points, with a search for the band edges): 13 s on 16 vCPUs (AMD EPYC)."]}}